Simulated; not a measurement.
{"formula": "PtAgAu", "space_group": "C2/m", "property": "relaxed structure and formation energy", "method": {"name": "r²SCAN", "program": "dft", "known_error": "On alloys and other crystals with few anions or none in our tests, it missed measured formation enthalpies by 0.05 eV per atom and volumes by 1.5% on average. Its competing phases and elements may have used any of our builds. Put on one zero, their energies agreed within 0.13 meV per atom in nine of ten, but about one magnetic run in fifty ended in another state."}, "notes": ["A learned potential took the relaxation's first steps, and DFT finished it. No distortion of lower symmetry was looked for, except any that an order of spins or orbitals brings, so the crystal may be unstable against one.", "The values with spin–orbit coupling rest on a further run, with no atom moved. All the others leave it out.", "The hull is built from a list of measured and predicted phases of these elements, in the same method. Most of those were relaxed by a learned potential and then loosely by DFT, which in a few left the potential's cell as it was.", "In our tests the cohesive energies of 22 transition metals missed by 0.4 eV per atom on average, and a compound carries its elements' errors in proportion.", "The states at the Fermi level are averaged over about 0.1 eV.", "The formation energy is relative to fcc Pt, fcc Ag and fcc Au.", "Our list of phases has no other structure of this formula, so none was compared."], "structure": {"cell": {"a": 8.942, "b": 4.131, "c": 5.645, "beta": 107.5}, "sites": [["Pt", "4i", 0.166, 0, 0.0796], ["Ag", "4i", 0.4977, 0, 0.246], ["Au", "4i", 0.1689, 0, 0.5865]], "relaxed_in": "r²SCAN", "before_relaxation": {"source": "a calculated one from the Alexandria database", "space_group": "C2/m", "cell": {"a": 9.046, "b": 4.147, "c": 5.724, "beta": 107.69}, "sites": [["Pt", "4i", 0.1662, 0, 0.0788], ["Ag", "4i", 0.4978, 0, 0.2456], ["Au", "4i", 0.1691, 0, 0.5864]]}}, "values": {"formation_energy_eV_per_atom": -0.01, "energy_above_hull_meV_per_atom": 52, "cohesive_energy_eV_per_atom": 4.0, "band_gap_eV": 0.0, "states_at_fermi_level_per_eV_per_atom": 0.37, "unenhanced_sommerfeld_coefficient_mJ_per_K2_per_mol_of_atoms": 0.87, "density_g_per_cm3": 16.7, "volume_Å3_per_atom": 16.57, "magnetic_order": "none", "formation_energy_with_spin_orbit_eV_per_atom": -0.004, "band_gap_with_spin_orbit_eV": 0.0, "states_at_fermi_level_with_spin_orbit_per_eV_per_atom": 0.39, "dimensions_of_bonding": 3, "is_polar": false, "nearest_neighbours_Å": {"Ag–Ag": 2.79, "Pt–Au": 2.79}, "neighbours": {"Pt": "4 Au (1 at 2.79, 1 at 2.85 and 2 at 2.89 Å), 5 Ag (1 at 2.83, 2 at 2.86 and 2 at 2.87 Å) and 3 Pt (1 at 2.83 and 2 at 2.85 Å) [cuboctahedron]", "Ag": "2 Ag at 2.79 and 2.86 Å, 5 Pt (1 at 2.83, 2 at 2.86 and 2 at 2.87 Å) and 5 Au (1 at 2.84, 2 at 2.87 and 2 at 2.92 Å) [cuboctahedron]", "Au": "4 Pt (1 at 2.79, 1 at 2.85 and 2 at 2.89 Å), 5 Ag (1 at 2.84, 2 at 2.87 and 2 at 2.92 Å) and 3 Au (2 at 2.86 and 1 at 2.88 Å) [cuboctahedron]"}, "lowest_mixture_of_other_formulas": [{"formula": "AgAu3", "space_group": "Pm-3m", "share_of_atoms": 0.444, "formation_energy_eV_per_atom": -0.06, "structure_is_from": "the Materials Project"}, {"formula": "PtAg", "space_group": "R-3m", "share_of_atoms": 0.444, "formation_energy_eV_per_atom": -0.082, "structure_is_from": "the Materials Project"}, {"formula": "Pt", "share_of_atoms": 0.111}], "energy_above_that_mixture_meV_per_atom": 52}, "notes_on_the_results": {"notes": ["No lower state came from starting with parallel spins."]}, "run_times": {"relaxation_and_ground_state": ["The learned potential PET-MAD, first guess at the structure, which DFT may not use (6 atoms): 13 s on 4 vCPUs (Intel Xeon).", "r²SCAN single point, 5 runs (6 atoms): from 7 s (360 k-points, light settings) to 24 s (360 k-points, spin-polarised, light settings) on 4 vCPUs (Intel Xeon), summing to 72 s.", "r²SCAN relaxation, 2 runs (6 atoms): 9 s (432 k-points, 5 steps) and 13 s (972 k-points, 4 steps) on 16 vCPUs (Intel Xeon).", "r²SCAN single point with band energies (6 atoms, 480 k-points, bands at 596 k-points): 10 s on 16 vCPUs (Intel Xeon).", "r²SCAN single point with density of states (6 atoms, 196 k-points, 1,568-point k-mesh for the density of states): 14 s on 16 vCPUs (Intel Xeon).", "r²SCAN+SOC single point with density of states (6 atoms, 196 k-points, 1,568-point k-mesh for the density of states): 43 s on 16 vCPUs (Intel Xeon).", "Together these used 29 vCPU-minutes."]}}